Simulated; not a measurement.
{"formula": "BiTeI", "space_group": "P3m1", "property": "the band gap in LAK, TASK, mTASK or HLE17, semilocal stand-ins for a hybrid", "method": {"name": "a meta-GGA made for gaps, starting from the crystal as relaxed in r²SCAN+rVV10", "program": "VASP 6.6.1", "settings": {"functional": "HLE17"}, "run_in": "HLE17", "in_general": "Each meta-GGA is self-consistent on the ground state's structure and magnetic order, without spin–orbit coupling. In our tests against measured gaps, mean errors for s–p semiconductors and wide-gap insulators were: TASK +0.1 and −0.5 eV, mTASK +0.4 and +0.5, LAK −0.2 and −2.4, HLE17 −0.3 and −1.7, and r²SCAN −0.6 and −2.5. All were low for oxides with empty d shells, and TASK averaged −0.7 in oxides and fluorides. VASP gives the levels, and our own scripts find the band edges. Any check in GPAW calls Libxc through a wrapper of our own for LAK and HLE17, and makes some of its PAW files afresh.", "caveats": ["HLE17's authors scaled its exchange and correlation empirically, partly to match semiconductors' measured band gaps, and this crystal may have been among those used.", "It is sometimes given in P3, a subgroup of this structure's P3m1."]}, "values": {"band_gap_in_HLE17_in_eV": 1.62, "excess_of_the_least_direct_gap_over_the_band_gap_in_HLE17_in_eV": 0.01}, "structure": {"cell": {"a": 4.357, "c": 7.012}, "sites": [["Bi", "1a", 0, 0, 0], ["Te", "1b", "1/3", "2/3", 0.2426], ["I", "1c", "2/3", "1/3", 0.7005]], "relaxed_in": "r²SCAN+rVV10", "starting_structure": "a calculated one from the Materials Project"}, "notes_on_the_results": {"notes": ["Band gap in HLE17, by VASP, on the structure that r²SCAN+rVV10 gave: 1.62 eV, indirect, from a point near k = (0.04, 0.02, 0.5) to A. At their nearest, the two edges' k-points lie 0.09 Å⁻¹ apart. The least direct gap is 1.63 eV, at A. Here k is in the reciprocal axes of the conventional cell.", "Band gap in r²SCAN+rVV10 itself, by our DFT code in the ground state: 1.47 eV, indirect, from a point near k = (0.04, 0.02, 0.49) to A."]}, "run_times": {"this_calculation": ["VASP, HLE17 ground state and band-edge search (3 atoms, 108 k-points): 65 s on 16 vCPUs (AMD EPYC)."]}}